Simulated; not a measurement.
{"formula": "SrCaAg2", "space_group": "Amm2", "property": "orbital make-up of the electronic states", "method": {"name": "r²SCAN, with Löwdin's projections of the states", "program": "our DFT code", "known_error": "In our tests on 61 crystals, our DFT code and VASP agreed within 0.05 eV on a centre and 1 point on a share nine times in ten, but another choice of orbitals often changes a share by 10 to 60% of itself, and typically moves a centre by 0.1 eV, or by 0.3 for an early metal's d and 0.7 for a metal's p."}, "notes": ["Our DFT code projects the states on free atoms' orbitals, made orthogonal by Löwdin's method, and our own script averages over energy, so counts and shares are approximate.", "A shell's centre is the mean energy of the middle 80% of its filled states, over all its element's atoms, and its marks are the means around their 10% and 90% points. Its count includes its share of the bonds, so a formally empty shell has one too.", "Energies are from the Fermi level, and states are counted down to −12 eV. A shell may have gaps between its marks, so its centre is a mean and needn't be a level. Weight in a distant band can pull a mark far out, and the centre too.", "Densities of states are of both spins, and are converged to about 5%, except beside narrow peaks and in dips. Those at the Fermi level are averaged over about 0.1 eV, so beside a steep edge they take in its tail.", "The empty d shells of Sr and Ca are projected on for the shares, and not for the counts.", "The d shells of Sr and Ca are wide enough to take in part of the neighbours' states, so their weight at the Fermi level can be too high."], "caution": "Some of these results are doubtful; see the notes after them.", "values": {"filled_shells": {"Ag 4d": {"electrons_per_atom": 9.9, "centre_eV": -5.09, "lower_mark_eV": -5.6, "upper_mark_eV": -4.5}}, "states_at_the_fermi_level_per_eV_per_atom": 0.62, "mean_states_per_eV_per_atom_in_ranges_from_the_fermi_level": {"−1.5 to 0 eV": 0.35, "−0.3 to 0 eV": 0.5, "0 to 0.3 eV": 0.61, "0 to 1.5 eV": 0.82}, "shares_at_the_fermi_level_percent": {"Sr 4d": 32, "Ca 3d": 22, "Ag 4d": 2, "the rest": 44}, "states_at_the_fermi_level_per_eV_per_atom_of_its_element": {"Sr 4d": 0.79, "Ca 3d": 0.55, "Ag 4d": 0.029}}, "structure": {"cell": {"a": 4.699, "b": 4.289, "c": 11.609}, "sites": [["Sr", "2a", 0, 0, 0], ["Ca", "2b", 0.5, 0, 0.2812], ["Ag", "2a", 0, 0, 0.7166], ["Ag", "2b", 0.5, 0, 0.5765]], "relaxed_in": "r²SCAN", "starting_structure": "a calculated one from the Alexandria database"}, "ground_state": {"method": "r²SCAN", "program": "our DFT code", "energy_above_hull_meV_per_atom": 12, "magnetic_order": "none"}, "notes_on_the_results": {"notes": ["Within 1.5 eV of the Fermi level the density of states, per eV and atom and averaged over about 0.1 eV, is highest (1.00) at +1.30 eV. Within 1.5 eV of the Fermi level it is lowest (0.18) at −1.25 eV.", "The rest of the states lies in shells that aren't named, such as most elements' outer s, or in no orbital, as between the atoms. At the Fermi level it is so large that the named shells are a poor description. Most metals' empty p shells aren't projected on, so their neighbours' counts and shares take in part of that weight."]}, "run_times": {"this_property": ["Our DFT code, r²SCAN single point with density of states, 2 runs (4 atoms, 648 k-points, 3,584-point k-mesh for the density of states): 22 to 23 s each on 16 vCPUs (AMD EPYC).", "Of these, the runs added for the analysis of the shells (methods run: r²SCAN) used 5.9 vCPU-minutes.", "Of these, the runs added for the analysis of the Fermi level (methods run: r²SCAN) used 6.1 vCPU-minutes.", "A calculation may also rest on runs that weren't added for it."]}}